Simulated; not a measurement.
{"formula": "Ca4ZnO5", "space_group": "I4", "property": "effective masses", "method": {"name": "r²SCAN without spin–orbit coupling or phonons, as the bare bands' conductivity masses, averaged over each edge's carriers at 300 K", "program": "The DFT code and BoltzTraP2 26.3.1", "known_error": "In our tests against HSE06 with spin–orbit coupling, r²SCAN's mean masses were 8% off for the electrons of 12 semiconductors and 13% off for the holes of nine, which were mostly too light."}, "notes": ["A carrier's mass is the harmonic mean over directions.", "The distance to the next band is the least at one k-point, among the states within 0.1 eV of the edge.", "Coordinates of k are in the reciprocal axes of the conventional cell.", "The remaining notes are on the crystal's structure and ground state.", "The gap in r²SCAN is typically 20 to 30% too narrow, by our tests."], "caution": "Some of these results are doubtful; see the notes after them.", "values": {"electron_mass_mₑ": 0.45, "electron_masses_by_direction_mₑ": {"in the ab plane": 0.45, "along c": 0.46}, "electron_density_of_states_mass_mₑ": 0.44, "effective_density_of_conduction_states_at_300_K_per_cm3": 7.3e+18, "conduction_bottom_at": "Γ", "distance_to_the_next_conduction_band_eV": 1.99, "hole_mass_mₑ": 2.8, "hole_masses_by_direction_mₑ": {"in the ab plane": 8.4, "along c": 1.2}, "hole_density_of_states_mass_mₑ": 16, "effective_density_of_valence_states_at_300_K_per_cm3": 1.5e+21, "valence_top_at": "zone-boundary point k = (0.5, 0, 0.5)", "distance_to_the_next_valence_band_eV": 0.0}, "structure": {"cell": {"a": 7.385, "c": 4.776}, "sites": [["Ca", "8c", 0.1011, 0.2965, 0], ["Zn", "2a", 0, 0, 0.4659], ["O", "2a", 0, 0, 0.0358], ["O", "8c", 0.0942, 0.2891, 0.5036]], "relaxed_in": "r²SCAN", "starting_structure": "a calculated one from the Alexandria database"}, "ground_state": {"method": "r²SCAN", "program": "dft", "energy_above_hull_meV_per_atom": 61, "magnetic_order": "none"}, "notes_on_the_results": {"notes": ["HSE06 puts the valence top near k = (0.27, 0.18, 0), so the holes' masses may differ from these."]}, "run_times": {"this_property": ["r²SCAN single point with band energies, 2 runs (10 atoms, 81 k-points): 18 s (bands at 60 k-points) and 24 s (bands at 127 k-points) on 4 vCPUs (Intel Xeon).", "r²SCAN single point with band energies, 4 runs (10 atoms, 81 k-points): from 9 s to 22 s (both of those: bands at 320 k-points) on 16 vCPUs (AMD EPYC), summing to 60 s.", "BoltzTraP2, band interpolation and Boltzmann transport (10 atoms, 5 bands, 709 irreducible k-points): 28 s on 4 vCPUs (AMD EPYC).", "Together these used 21 vCPU-minutes."]}}